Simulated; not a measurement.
{"material": "amorphous Si₅₉Al₄₁ oxynitride with 59% N", "nominal_atomic_percent": {"Al": 17.18, "N": 34.27, "O": 23.82, "Si": 24.73}, "how_its_cells_were_made": "The learned potential PET-MAD-S 1.6 cooled 6 melts of about 105 atoms (starting temperature 3800 to 4100 K) at 83 to 90 K/ps, with its pressure corrected to DFT's, to 45% of their starting temperature, and then to 300 K in a few ps. VASP, in r²SCAN+rVV10 without spin, then relaxed each glass's atoms and volume at 0 K. Springs kept the hot anions from pairing. So fast a quench leaves more disorder than a real glass has, and the composition may really crystallise or unmix.", "cells": 6, "density": {"method": "The volume that VASP's r²SCAN+rVV10 gave after the learned potential's quench.", "known_error": "It was 4% from the measured density (root mean square) in 45 oxide glasses and dense films.", "g_per_cm3": 3.0}, "thermal_conductivity": {"method": "Calculated by the harmonic theory of Allen and Feldman, in r²SCAN+rVV10 without spin, by our plane-wave PAW DFT code. That relaxed each cell's atoms again at its volume, to 0.003 eV/Å, and found its force constants by perturbation theory, at 500 eV and Γ. They were interpolated to 4×4×4 wavevectors, with the long-ranged forces of the Born charges. A mode's diffusivity sums its couplings to the others by the heat flux, and we gave that sum's delta function a Gaussian's standard deviation of 1.6 meV, which is four spacings of the lower half of the modes. The modes have Bose–Einstein statistics, and the structure is frozen at every temperature. Anharmonicity, the long free paths of sound waves, any electrons' heat and a film's interfaces are left out.", "known_error": "It usually reads low, and it failed its check on films. For about 55 bulk oxide glasses at room temperature, it gave a median 0.8 of the measured value, and 0.65 to 1.1 for eight in ten. About a quarter of those were measured as diffusivities, which we multiplied by our own heat capacities. For 19 oxide and nitride films the median was 0.8 too, but that range was 0.5 to 1.6, and it predicted the changes between one laboratory's films no better than assuming none. In–Zn and In–Ga–Zn oxides read 0.45 to 0.75, and no oxide of Hf or Zr could be checked. Other temperatures are nearly unchecked, and the cold values can be much lower still, as Si₃N₄'s was at 100 K.", "numerical_tests": "In tests on three to fourteen oxide cells each, other k-points, a higher cutoff or HSE06 moved the value at 300 K by under 2%. Twice the atoms moved Al₂O₃'s by 2%, and SiO₂'s by −1 ± 8%. VASP's force constants, with our own sum, agreed within 3% in two cells.", "cautions": ["Some of these results are doubtful; see the notes after them."], "at_300_k_w_per_m_k": 1.32, "its_standard_error_over_the_cells": 0.02, "by_cell_at_300_k_w_per_m_k": {"1": 1.36, "2": 1.25, "3": 1.32, "4": 1.3, "5": 1.4, "6": 1.3}, "thermal_diffusivity_at_300_k_mm2_per_s": 0.606, "by_temperature_w_per_m_k": {"100 K": 0.495, "150 K": 0.793, "200 K": 1.02, "250 K": 1.19, "300 K": 1.32, "400 K": 1.49, "500 K": 1.6, "600 K": 1.66}, "notes_on_the_results": {"cautions": ["In every cell, halving or doubling the Gaussian changes the value at 100 K by 10 to 13%."]}}, "minimum_thermal_conductivity": {"method": "Cahill and Pohl's formula, for comparison, with the speeds of sound from Voigt's averages of VASP's r²SCAN+rVV10 elastic constants. For those a learned potential proposed how the ions follow a strain.", "known_error": "For about 75 oxides and nitrides, the value at 300 K was a median 1.0 times the measured one, and 0.7 to 1.6 for eight in ten. Such cells' Young's moduli average about a fifth under the measured ones, so the speeds are probably a tenth low.", "longitudinal_and_transverse_speeds_km_per_s": [8.71, 4.97], "at_300_k_w_per_m_k": 1.5, "at_high_temperature_w_per_m_k": 2.1}, "thermodynamics": {"method": "Our harmonic sums over the same r²SCAN+rVV10 modes of our DFT code, at constant volume.", "known_error": "They weren't checked against measurements. They leave out anharmonicity, expansion, the glass transition and the configurational entropy.", "heat_capacity_j_per_g_k": {"100 K": 0.193, "150 K": 0.352, "200 K": 0.498, "250 K": 0.623, "300 K": 0.727, "400 K": 0.88, "500 K": 0.979, "600 K": 1.04}, "vibrational_entropy_at_300_k_j_per_k_and_mole_of_atoms": 11.5, "zero_point_energy_mev_per_atom": 103.0}, "vibrations": {"method": "Our sums over the same harmonic r²SCAN+rVV10 modes and Allen–Feldman diffusivities of our DFT code, with the cells pooled. A participation ratio is 1 where all atoms share a mode's energy equally.", "known_error": "They weren't checked against measurements. In four cells of various glasses, VASP's wavenumbers agreed within about 5 cm⁻¹ (root mean square). So small a cell describes the lowest band poorly, and overstates a localised mode's participation ratio.", "columns": ["per cent of the modes", "their mean diffusivity in mm²/s", "per cent of the conductivity at 300 K", "their mean participation ratio at Γ", "per cent of the infrared intensity at Γ, by the Born charges of every cell"], "by_wavenumber_per_cm": {"0 to 100": [1.5, 1.85, 7.8, 0.28, 0.2], "100 to 200": [8.8, 0.863, 20.3, 0.45, 1.1], "200 to 300": [13.1, 0.72, 23.4, 0.46, 2.3], "300 to 400": [13.6, 0.648, 19.6, 0.48, 4.2], "400 to 500": [11.7, 0.536, 12.2, 0.47, 8.1], "500 to 600": [9.8, 0.45, 7.2, 0.42, 8.0], "600 to 700": [9.4, 0.333, 4.2, 0.37, 12.3], "700 to 800": [8.8, 0.233, 2.2, 0.27, 17.6], "800 to 900": [8.4, 0.235, 1.6, 0.23, 18.6], "900 to 1000": [6.3, 0.225, 0.9, 0.17, 12.5], "1000 to 1100": [5.4, 0.231, 0.6, 0.14, 10.0], "1100 to 1200": [2.9, 0.209, 0.2, 0.08, 4.4], "1200 to 1300": [0.4, 0.041, 0.0, 0.02, 0.6]}}, "dielectric_response": {"method": "Perturbation theory in r²SCAN+rVV10 by our DFT code, on a shifted 2×2×2 mesh, with the ions' part from the harmonic modes at Γ. One soft mode can dominate that part in a cell, so these are medians over every cell.", "known_error": "These weren't themselves checked against measurements. In 356 oxide cells both constants were a median 2% above those of a method in VASP, whose static constant erred by about 25% against measured oxides. That one was 1.6 to 1.8 times too high for five of nine films with much La or Zr, and only 0.4 to 0.6 of the four highest measured constants, those of Nb₂O₅, SrTa₂O₆, LaLuO₃ and a bismuth borate.", "electronic_dielectric_constant": 3.51, "static_dielectric_constant": 8.71, "mean_born_charges_e": {"Al": 2.78, "N": -2.33, "O": -1.96, "Si": 3.18}}, "run_times": ["r²SCAN+rVV10 relaxation, perturbation theory with a field and Allen–Feldman sums in our DFT code, 6 runs (105 atoms): 337 to 568 s each on 16 vCPUs (AMD EPYC)."]}